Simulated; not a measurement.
{"formula": "DyPdTl", "space_group": "P-62m", "property": "orbital make-up of the electronic states", "method": {"name": "r²SCAN, with Löwdin's projections of the states", "program": "our DFT code", "known_error": "In our tests on 61 crystals, our DFT code and VASP agreed within 0.05 eV on a centre and 1 point on a share nine times in ten, but another choice of orbitals often changes a share by 10 to 60% of itself, and typically moves a centre by 0.1 eV, or by 0.3 for an early metal's d and 0.7 for a metal's p."}, "notes": ["Our DFT code projects the states on free atoms' orbitals, made orthogonal by Löwdin's method, and our own script averages over energy, so counts and shares are approximate.", "A shell's centre is the mean energy of the middle 80% of its filled states, over all its element's atoms, and its marks are the means around their 10% and 90% points. Its count includes its share of the bonds, so a formally empty shell has one too.", "Energies are from the Fermi level, and states are counted down to −12 eV, or −17 for Dy 5d, Tl 6s and Tl 6p. A shell may have gaps between its marks, so its centre is a mean and needn't be a level. Weight in a distant band can pull a mark far out, and the centre too.", "Densities of states are of both spins, and are converged to about 5%, except beside narrow peaks and in dips. Those at the Fermi level are averaged over about 0.1 eV, so beside a steep edge they take in its tail.", "The rest of the states lies in shells that aren't named, such as most elements' outer s, or in no orbital, as between the atoms. Most metals' empty p shells aren't projected on, so their neighbours' counts and shares take in part of that weight.", "The d shell of Dy is wide enough to take in part of the neighbours' states, so its weight in the filled states and at the Fermi level can be too high.", "These states are calculated without spin–orbit coupling, which would split Tl 6p.", "The remaining notes are on the crystal's structure and ground state.", "Dy is calculated as trivalent, with its 4f electrons held in the core, so their moment and levels are left out. Its PAW file is pslibrary's, regenerated with an added f projector that was set by agreement with VASP.", "The ground state's values with spin–orbit coupling are our DFT code's without it, plus the changes that VASP finds in r²SCAN, since our DFT code can't add it with our PAW files that hold 4f electrons in the core."], "caution": "The crystal's structure or ground state is in some doubt; see the notes after the results.", "structure": {"cell": {"a": 7.791, "c": 3.755}, "sites": [["Dy", "3f", 0.4027, 0, 0], ["Pd", "1a", 0, 0, 0], ["Pd", "2d", "1/3", "2/3", 0.5], ["Tl", "3g", 0.7319, 0, 0.5]], "relaxed_in": "r²SCAN", "starting_structure": "a measured one from the Crystallography Open Database"}, "values": {"filled_shells": {"Dy 5d": {"electrons_per_atom": 2.0, "centre_eV": -2.37, "lower_mark_eV": -6.5, "upper_mark_eV": -0.2}, "Pd 4d": {"electrons_per_atom": 9.3, "centre_eV": -3.23, "lower_mark_eV": -4.0, "upper_mark_eV": -2.3}, "Tl 6s": {"electrons_per_atom": 1.3, "centre_eV": -7.03, "lower_mark_eV": -8.5, "upper_mark_eV": -2.6}, "Tl 6p": {"electrons_per_atom": 2.2, "centre_eV": -2.3, "lower_mark_eV": -5.4, "upper_mark_eV": -0.3}}, "states_at_the_fermi_level_per_eV_per_atom": 0.76, "mean_states_per_eV_per_atom_in_ranges_from_the_fermi_level": {"−1.5 to 0 eV": 0.51, "−0.3 to 0 eV": 0.69, "0 to 0.3 eV": 0.51, "0 to 1.5 eV": 0.42}, "shares_at_the_fermi_level_percent": {"Dy 5d": 45, "Tl 6p": 37, "Pd 4d": 9, "Tl 6s": 1, "the rest": 9}, "states_at_the_fermi_level_per_eV_per_atom_of_its_element": {"Dy 5d": 1.01, "Pd 4d": 0.19, "Tl 6s": 0.028, "Tl 6p": 0.84}}, "ground_state": {"method": "r²SCAN", "program": "our DFT code", "energy_above_hull_meV_per_atom": 0, "magnetic_order_without_4f_moments": "none"}, "notes_on_the_results": {"notes": ["Within 1.5 eV of the Fermi level the density of states, per eV and atom and averaged over about 0.1 eV, is highest (0.81) at −0.05 eV. It stays above half of that from −0.88 to +0.58 eV. Within 1.5 eV of the Fermi level it is lowest (0.24) at +0.85 eV.", "The remaining notes are on the crystal's structure and ground state.", "Learned potentials relaxed some other structures of this formula and put them higher, and DFT didn't calculate them, so one may still be lower."]}, "run_times": {"this_property": ["Our DFT code, r²SCAN single point with density of states (9 atoms, 360 k-points, 1,800-point k-mesh for the density of states): 29 s on 16 vCPUs (AMD EPYC)."]}}